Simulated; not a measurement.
{"formula": "BaMn2Si2O7", "space_group": "C2/c", "property": "surface energy and band edges", "of": {"face": "(0 0 1)", "termination": "MnO, with O at 0.69 Å beneath it as cut"}, "method": {"name": "r²SCAN+U (U = 1.7 eV on Mn) on a slab, with HSE06 for the band edges that are marked so", "program": "dft", "known_error": "Magnets with a gap are untested, and on ten faces of other crystals ionisation energies were on average 0.8 eV too low in r²SCAN and 0.4 eV off in HSE06, and up to 1.7 and 1.1 too low. No slab in those tests had a U."}, "notes": ["The slab was started in the crystal's magnetic order, and no other was tried at the face.", "The band edges are the crystal's own, and leave out the face's states in the gap.", "The moments are sizes, for each element's outermost atoms, however deep those lie. Each is within a sphere whose radius is about 0.4 of its atom's shortest bond, so a change in that bond at the face changes the value by that alone.", "The cut breaks 8.4 Ba–O (2.76 to 2.88 Å) and 8.4 Mn–O (2.03 to 2.09 Å) bonds per nm², for the two new faces together.", "With a U, the d or f electrons at a face may have several states, and no other was sought.", "The slab is bare and stoichiometric. A learned potential (PET-OMat) chose its cut and starting positions, from which r²SCAN+U relaxed it, with its middle held. A reconstruction may have been missed.", "The remaining notes are on the crystal's structure and ground state.", "In our tests on oxides of divalent Mn or Ni, the gap in r²SCAN with a U was mostly too narrow, by up to 1.8 eV.", "r²SCAN+U can choose the wrong magnetic order, or give one to a crystal that really has none."], "values": {"surface_energy_J_per_m2": 1.0, "ionisation_energy_eV": 4.89, "electron_affinity_eV": 1.76, "ionisation_energy_hse06_eV": 5.5, "electron_affinity_hse06_eV": 1.39, "gap_at_face_eV": 2.61, "empty_surface_states_below_conduction_bottom_eV": 0.52, "tensile_surface_stress_averaged_over_directions_N_per_m": 0.8, "outer_atoms_move_out_from_slab_middle_A": {"O": 0.05, "Mn": -0.22}, "moment_within_spheres_of_topmost_atoms_μB": {"Mn": 3.81}, "their_moment_within_spheres_in_the_crystal_μB": {"Mn": 4.07}}, "structure": {"cell": {"a": 7.306, "b": 12.991, "c": 14.007, "beta": 90.17}, "sites": [["Ba", "8f", 0.1972, 0.0168, 0.1212], ["Mn", "4e", 0, 0.2295, 0.25], ["Mn", "4e", 0, 0.7697, 0.25], ["Mn", "8f", 0.0328, 0.2334, 0.5094], ["Si", "8f", 0.1732, 0.3986, 0.6199], ["Si", "8f", 0.214, 0.3781, 0.1349], ["O", "8f", 0.0085, 0.3263, 0.8655], ["O", "8f", 0.0853, 0.2778, 0.1149], ["O", "8f", 0.087, 0.4831, 0.1207], ["O", "8f", 0.117, 0.1091, 0.9386], ["O", "8f", 0.1731, 0.1115, 0.2982], ["O", "8f", 0.2226, 0.1334, 0.7541], ["O", "8f", 0.2477, 0.3663, 0.5149]], "relaxed_in": "r²SCAN+U (U = 1.7 eV on Mn)", "starting_structure": "a calculated one from the Materials Project", "slab": {"atoms": 96, "thickness_A": 28.0, "surface_cell": {"a": 7.31, "b": 7.45, "gamma": 60.6}}}, "ground_state": {"method": "r²SCAN+U", "program": "dft", "energy_above_hull_meV_per_atom": 0, "magnetic_order": "ferrimagnetic"}, "run_times": {"this_property": ["The learned potential PET-OMat, first guess at the structure, which DFT may not use (48 atoms): 15 s on 4 vCPUs (AMD EPYC).", "The learned potential PET-OMat, screening and relaxations of candidate slabs, 4 runs: from 3.1 min (at most 96 atoms, 1 face) to 25 min (at most 200 atoms, 9 faces) on 16 vCPUs, summing to 40 min.", "r²SCAN+U relaxation in a fixed cell (96 atoms, 6 k-points, spin-polarised, cell with vacuum, 6 steps): 3.6 min on 16 vCPUs (AMD EPYC).", "r²SCAN+U single point, 2 runs (spin-polarised): 4 s (48 atoms, 30 k-points) and 5 s (96 atoms, 6 k-points, cell with vacuum) on one H100 GPU.", "r²SCAN+U single point (48 atoms, 24 k-points, spin-polarised): 2.3 min on 4 vCPUs (Intel Xeon Platinum 8375C).", "r²SCAN+U relaxation in a fixed cell, 7 runs (spin-polarised, cell with vacuum): from 61 s (48 atoms, 9 k-points, 7 steps) to 5.7 min (144 atoms, 6 k-points, 7 steps) on 16 vCPUs (AMD EPYC), summing to 26 min.", "r²SCAN+U single point, 10 runs (spin-polarised): from 17 s (48 atoms, 18 k-points) to 2.8 min (144 atoms, 6 k-points, cell with vacuum) on 16 vCPUs (AMD EPYC), summing to 15 min.", "r²SCAN+U single point with band energies, 6 runs (spin-polarised): from 10 s (48 atoms, 12 k-points, bands at 1 k-point) to 8.2 min (144 atoms, 6 k-points, bands at 17 k-points, cell with vacuum) on 16 vCPUs (AMD EPYC), summing to 27 min.", "HSE06 single point (48 atoms, 12 k-points, spin-polarised): 49 s on 32 vCPUs (AMD EPYC).", "HSE06 single point, 2 runs (spin-polarised, cell with vacuum): 98 s (48 atoms, 4 k-points) and 4.0 min (96 atoms, 2 k-points) on 16 vCPUs (AMD EPYC).", "Together these used 32 vCPU-hours and 9 s of an H100.", "These runs were for 4 cuts of its faces together."]}}